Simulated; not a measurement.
{"formula": "SrCaPbCl6", "space_group": "P4_2nm", "property": "orbital make-up of the electronic states", "method": {"name": "r²SCAN+rVV10, with Löwdin's projections of the states", "program": "our DFT code", "known_error": "In our tests on 61 crystals, our DFT code and VASP agreed within 0.05 eV on a centre and 1 point on a share nine times in ten, but another choice of orbitals often changes a share by 10 to 60% of itself, and typically moves a centre by 0.1 eV, or by 0.3 for an early metal's d and 0.7 for a metal's p."}, "notes": ["Our DFT code projects the states on free atoms' orbitals, made orthogonal by Löwdin's method, and our own script averages over energy, so counts and shares are approximate.", "A shell's centre is the mean energy of the middle 80% of its filled states, over all its element's atoms, and its marks are the means around their 10% and 90% points. Its count includes its share of the bonds, so a formally empty shell has one too.", "Energies are from the valence-band top, and states are counted down to −17 eV. A shell may have gaps between its marks, so its centre is a mean and needn't be a level. Weight in a distant band can pull a mark far out, and the centre too.", "The shares of the highest filled and the lowest empty state are means over any states that are degenerate with them. Those within 0.3 eV can differ, since a flatter band nearby can outweigh that state.", "The rest of the states lies in shells that aren't named, such as most elements' outer s, or in no orbital, as between the atoms. Most metals' empty p shells aren't projected on, so their neighbours' counts and shares take in part of that weight.", "The empty d shells of Sr and Ca are projected on for the shares, and not for the counts.", "The d shells of Sr and Ca are wide enough to take in part of the neighbours' states, so their weight in the filled states can be too high.", "These states are calculated without spin–orbit coupling, which would split Pb 6p.", "The remaining notes are on the crystal's structure and ground state.", "Without spin–orbit coupling, the gap in r²SCAN+rVV10 of a halide of Tl or Pb is typically about 10% too narrow.", "With spin–orbit coupling a gap in r²SCAN+rVV10 is usually too narrow, so it needn't be nearer the real one than the gap without."], "values": {"filled_shells": {"Pb 6s": {"electrons_per_atom": 2.0, "centre_eV": -5.56, "lower_mark_eV": -7.2, "upper_mark_eV": -0.2}, "Pb 6p": {"electrons_per_atom": 1.2, "centre_eV": null, "lower_mark_eV": null, "upper_mark_eV": -1.9}, "Cl 3p": {"electrons_per_atom": 5.7, "centre_eV": -1.56, "lower_mark_eV": -2.6, "upper_mark_eV": -0.8}}, "shares_within_0.3_eV_of_the_valence_band_top_percent": {"Cl 3p": 75, "Pb 6s": 20, "Sr 4d": 2, "Ca 3d": 1, "the rest": 2}, "shares_within_0.3_eV_of_the_conduction_band_bottom_percent": {"Pb 6p": 70, "Cl 3p": 10, "Ca 3d": 5, "Sr 4d": 3, "the rest": 12}, "shares_of_the_highest_filled_state_percent": {"Cl 3p": 76, "Pb 6s": 20, "Ca 3d": 1, "Sr 4d": 1, "the rest": 1}, "shares_of_the_lowest_empty_state_percent": {"Pb 6p": 66, "Cl 3p": 10, "Ca 3d": 6, "Sr 4d": 4, "the rest": 15}}, "structure": {"cell": {"a": 6.573, "c": 13.019}, "sites": [["Sr", "2a", 0, 0, 0], ["Ca", "2a", 0, 0, 0.3337], ["Pb", "2a", 0, 0, 0.6672], ["Cl", "4c", 0.1917, 0.1917, 0.1744], ["Cl", "4c", 0.1922, 0.1922, 0.4924], ["Cl", "4c", 0.2054, 0.2054, 0.8339]], "relaxed_in": "r²SCAN+rVV10", "starting_structure": "a calculated one from the Alexandria database"}, "ground_state": {"method": "r²SCAN+rVV10", "program": "our DFT code", "energy_above_hull_meV_per_atom": 61, "magnetic_order": "none"}, "notes_on_the_results": {"notes": ["Part of Pb 6p lies far down, among the s bands, which pull its lower mark down to −13.7 eV, and can pull its centre too, which comes out at −4.27 eV, so neither is given as a value."]}, "run_times": {"this_property": ["Our DFT code, r²SCAN+rVV10 single point with density of states, 2 runs (18 atoms, 48 k-points, 405-point k-mesh for the density of states): 67 to 70 s each on 16 vCPUs (Intel Xeon).", "Of these, the runs added for the analysis of the shells (methods run: r²SCAN+rVV10) used 19 vCPU-minutes.", "Of these, the runs added for the analysis of the band edges (methods run: r²SCAN+rVV10) used 18 vCPU-minutes.", "A calculation may also rest on runs that weren't added for it."]}}